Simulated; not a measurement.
{"formula": "HoNi10Si2", "space_group": "P4/nmm", "property": "magnetic moments under pressure", "method": {"name": "r²SCAN, from cells of slightly less and more volume with the shape and atoms relaxed, at 0 K", "program": "our DFT code", "known_error": "In our tests of r²SCAN on three strongly magnetic metals, the net moment's fall with pressure was within 12% of the measured one in two of them, but three times too small in YFe₂, and in 29 crystals whose d ln m/d ln V was 1 or more, another meta-GGA found no magnetic order in half, and typically differed by a factor of two in the rest; none of those tests used our PAW files with 4f in the core."}, "notes": ["The remaining notes are on the crystal's structure and ground state.", "Ho is calculated as trivalent, with its 4f electrons held in the core, so their moment and levels are left out. Its PAW file is pslibrary's, regenerated with an added f projector that was set by agreement with VASP."], "caution": "The crystal's structure or ground state is in some doubt; see the notes after the results.", "values": {"log_moment_slope_with_log_volume": null, "hydrostatic_bulk_modulus_GPa": 186}, "structure": {"origin_choice": 2, "cell": {"a": 8.085, "c": 4.625}, "sites": [["Ho", "2c", 0.25, 0.25, 0.2197], ["Ni", "4d", 0, 0, 0], ["Ni", "8i", 0.25, 0.0256, 0.7285], ["Ni", "8i", 0.25, 0.6034, 0.2381], ["Si", "4e", 0, 0, 0.5]], "relaxed_in": "r²SCAN", "starting_structure": "a measured one from the Crystallography Open Database"}, "ground_state": {"method": "r²SCAN", "program": "our DFT code", "energy_above_hull_meV_per_atom": 11, "magnetic_order_without_4f_moments": "antiferromagnetic", "kind_of_order_is_decided_in_this_method": false}, "notes_on_the_results": {"notes": ["With 2% less and more volume (steps of 0.02 in ln V), and the shape and atoms relaxed, in the same magnetic order, the pressure changes by +3.93 and −3.51 GPa, which is a bulk modulus of 186 GPa. Each 1% of volume changes a by 0.37% and c by 0.27%.", "The moments are lost when squeezed, so no slope is given. From the squeezed cell to the stretched one, the integral of the spin density's size is 0.000, 0.127 and 0.190 μB per atom.", "The remaining notes are on the crystal's structure and ground state.", "The magnetic order is undecided, since the lowest states are too close to rank with confidence. Only some starts reach its moments, and DFT often gives such a metal moments that the real one lacks, so this one's may not be real. In the real crystal, ordered 4f spins can induce such weak moments, and set their order."]}, "run_times": {"this_property": ["Our DFT code, r²SCAN relaxation in a fixed cell, 6 runs (26 atoms, 300 k-points, spin-polarised): from 2.1 min (1 step) to 7.7 min (4 steps) on 16 vCPUs (Intel Xeon), summing to 26 min."]}}